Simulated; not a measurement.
{"formula": "Lu2Si2O7", "space_group": "C2/m", "property": "point defect", "of": {"defect": "As on Si's site"}, "method": {"name": "HSE06 supercell at one k-point, with the atoms relaxed from where r²SCAN left them after a search in PBEsol, and corrected for its size, with r²SCAN's changes of energy in a larger supercell of 132 atoms", "program": "VASP 6.6.1, with our DFT code for the band gap and the permittivities, and pydefect 0.10.1 for the correction", "known_error": "Twenty donors' levels were 0.13 eV from measured ones on average, but the eight deeper than 0.1 eV were 0.3 off and the worst 1.2; those tests had no larger supercell and no relaxation in the hybrid."}, "notes": ["Charges from +1 to −3 were calculated, in a supercell of 66 atoms whose images lie 9.5 Å apart. There, at one mean-value k-point, away from Γ, VASP relaxed 24 defect structures with PBEsol, and then, with r²SCAN, the best at each charge that the defect held. A relaxation stops, often at its first step in the second functional, once it is predicted to gain under 4 meV more in the first or 8 meV in the second, and that gain is counted. One that runs out of steps may have up to 50 meV left. The size correction (after Kumagai and Oba) uses a static permittivity of 7.8 to 9.3 by axis.", "Only the nearest neighbours are listed, so longer bonds may be left out.", "The remaining notes are on the crystal's structure and ground state.", "The gap in r²SCAN is typically 20 to 30% too narrow, by our tests."], "caution": "Some of these results are doubtful; see the notes after them.", "structure": {"cell": {"a": 6.758, "b": 8.831, "c": 4.727, "beta": 102.09}, "sites": [["Lu", "4g", 0, 0.3076, 0], ["Si", "4i", 0.22, 0, 0.4113], ["O", "2c", 0, 0, 0.5], ["O", "4i", 0.3846, 0, 0.7153], ["O", "8j", 0.2362, 0.1515, 0.2197]], "relaxed_in": "r²SCAN", "starting_structure": "a measured one from the Crystallography Open Database"}, "values": {"host_band_gap_eV": 6.54, "stable_charges": [1, -1, -3], "transition_levels": [{"charges": "+1/-1", "above_valence_band_eV": 3.96, "below_conduction_band_eV": 2.57}, {"charges": "-1/-3", "above_valence_band_eV": 6.17, "below_conduction_band_eV": 0.37}]}, "ground_state": {"method": "r²SCAN", "program": "our DFT code", "energy_above_hull_meV_per_atom": 0, "magnetic_order": "none"}, "notes_on_the_results": {"notes": ["VASP then relaxed the perfect cell and five of the defect's structures in HSE06, on the same lattice. The perfect cell's atoms moved by up to 0.01 Å, which gained 0.01 eV, and the defect's structures were given the same moves beforehand. The valence-band top is the perfect cell's highest level, moved by r²SCAN's step from its k-point to the true top, and the gap of 6.5 eV is HSE06's by our DFT code.", "With r²SCAN, VASP also relaxed the states that are stable or nearly so in a larger supercell, of 132 atoms whose images lie 12.6 Å apart, and corrected them likewise. That changed their energies by +0.02 eV at +1, +0.01 eV at 0, −0.02 eV at −1, −0.05 eV at −2 and −0.04 eV at −3. HSE06 wasn't run in that cell, and its energies at those charges are given the same changes.", "As the Fermi level rises through the gap, the defect's charge goes from +1 to −1, then −3. (+1/−1) lies 3.96 eV above the valence-band top and 2.57 eV below the conduction-band bottom. It takes more than one electron at once (negative U), and there the charge 0 lies 0.45 eV higher. (−1/−3) lies 6.17 eV above the valence-band top and 0.37 eV below the conduction-band bottom. It takes more than one electron at once (negative U), and there the charge −2 lies 0.53 eV higher.", "Counting from the valence-band top, the study from r²SCAN's energies, in the same gap, has (+1/−1) at 3.81 eV; (−1/−3) at 6.00 eV.", "At a charge of +1, it has 4 O at 1.67 Å, where Si had 4 O at 1.63 Å. At a charge of −1, it has 4 O at 1.78 to 2.11 Å, where Si had 4 O at 1.63 Å, and lies 0.4 Å off the site, and one O atom has moved 1.2 Å off its site. At a charge of −3, it has 2 O at 1.85 Å, where Si had 4 O at 1.63 Å (of which 2 O are now 2.31 to 3.22 Å away), and lies 0.5 Å off the site, and 2 O atoms have moved 1.3 to 1.7 Å off their sites.", "The defect's own relaxation in HSE06 gained 0.01 eV at +1, 0.01 eV at 0, 0.02 eV at −1, 0.03 eV at −2 and 0.03 eV at −3.", "The following capture's numbers are only for information, and aren't settled, since one of its two states isn't counted as stable. At a charge of −1 the defect can capture a hole from the valence-band top, which frees 3.51 eV. The atoms then move, by 3.6 amu^½ Å in mass-weighted distance, and give 1.62 eV to phonons, so the emission peaks at 1.90 eV. Of that relaxation, 0.41 eV is the correction for the cell's size, mostly for the ions' polarisation beyond it. The motion and its forces are only those within the cell. By the forces that set off that motion, the phonons' mean energy is 63 meV, and so the Huang–Rhys factor is 26. That makes the band 0.75 eV wide at half its height in the cold, and 0.82 eV at 300 K. The two states' parabolas cross 0.56 eV up, which is the classical barrier to capture without light. Any error in HSE06's gap passes into these energies. This capture is at the level (0/−1), 3.51 eV above the valence-band top and 3.02 eV below the conduction-band bottom. That isn't among the levels above, since the state at a charge of 0 misses being stable by 0.45 eV where it comes nearest. In that state, with one unpaired electron and 82% of the atoms' spin on one As and two O, it has 4 O at 1.72 to 1.89 Å, where Si had 4 O at 1.63 Å, and lies 0.3 Å off the site, and one O atom has moved 0.9 Å off its site.", "HSE06 often makes so wide a gap too narrow, by a few tenths of an eV or, in the widest, by over 2 eV, so levels may lie further from one edge or both than is given, and one just inside the true gap may be missed."]}, "run_times": {"this_property": ["Our DFT code, r²SCAN single point (11 atoms, 75 k-points): 6 s on 4 vCPUs (Intel Xeon 6975P-C).", "Our DFT code, HSE06 single point with band energies (11 atoms, 36 k-points, bands at 4 k-points): 41 s on 16 vCPUs (AMD EPYC).", "Our DFT code, r²SCAN single point with band energies (11 atoms, 144 k-points, bands at 4 k-points): 12 s on 4 vCPUs (AMD EPYC).", "Our DFT code, r²SCAN DFPT Γ-point phonons, permittivity and Born charges with their ground state (11 atoms, 75 k-points, further k-points of its own for the field's response): 27 s on 16 vCPUs (AMD EPYC).", "pydefect, finite-size charge corrections, 34 runs: 2 to 4 s each on 4 vCPUs, summing to 77 s.", "Its runs, timed or not, include those on the perfect crystal, and the semilocal search for the defect's structures."]}}